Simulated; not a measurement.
{"formula": "BaNiRhZn", "space_group": "R3m", "property": "plasma frequency and Fermi velocity", "method": {"name": "r²SCAN", "program": "The DFT code and BoltzTraP2 26.3.1", "known_error": "In our tests on 28 metals, its plasma frequencies missed the measured ones by 13% in the median and were mostly too high, most of all in the magnets Fe and FeSn, at 1.7 and 2.6 times the measured."}, "notes": ["BoltzTraP2 interpolated the bands from 264 irreducible k-points. The sums over the Fermi surface are at 300 K, without spin–orbit coupling. The plasma frequency is Drude's, unscreened. All electrons are taken to have one mean free path λ, which isn't calculated. Correlations that make electrons heavier are left out.", "These are the figures of the magnetic order that is given, and can change much with that order."], "caution": "The crystal's structure or ground state is in some doubt; see the notes after the results.", "structure": {"cell": {"a": 4.332, "c": 16.336}, "sites": [["Ba", "3a", 0, 0, 0], ["Ni", "3a", 0, 0, 0.1761], ["Rh", "3a", 0, 0, 0.8202], ["Zn", "3a", 0, 0, 0.4976]], "relaxed_in": "r²SCAN", "starting_structure": "a calculated one from the Alexandria database"}, "values": {"plasma_frequency_eV": 3.84, "rms_fermi_velocity_1e5_m_per_s": 4.8, "resistivity_times_mean_free_path_1e-16_ohm_m2": 17.5, "lowest_plasma_frequency_eV": 2.12, "highest_plasma_frequency_eV": 4.46, "resistivity_times_mean_free_path_along_best_axis_1e-16_ohm_m2": 13.1, "resistivity_times_mean_free_path_along_worst_axis_1e-16_ohm_m2": 55.3, "spin_polarisation_of_current_percent": 35}, "ground_state": {"method": "r²SCAN", "program": "dft", "energy_above_hull_meV_per_atom": 29, "magnetic_order": "ferromagnetic", "kind_of_order_is_decided_in_this_method": false}, "notes_on_the_results": {"notes": ["The plasma frequency is 4.46 eV in the ab plane and 2.12 along c, with a root mean square of 3.84.", "The resistivity times λ is 13.1 × 10⁻¹⁶ Ω m² in the ab plane and 55.3 along c, with a harmonic mean of 17.5.", "The mean plasma frequency is 3.15 eV for the majority spin and 2.19 eV for the minority spin, which add in squares. In these sums the two spins have 0.24 and 0.30 states per eV and atom, with root-mean-square velocities of 5.88 and 3.69 × 10⁵ m/s. With one relaxation time, the current's spin polarisation is 35%, in favour of the majority spin.", "The remaining notes are on the crystal's structure and ground state.", "The magnetic order is undecided, since the lowest states are too close to rank with confidence. DFT often gives a metal weak moments that the real one lacks, so this one's may not be real."]}, "run_times": {"this_property": ["r²SCAN single point with band energies, 3 runs (4 atoms, 2,704 k-points, spin-polarised): from 23 s (bands at 101 k-points) to 30 s (bands at 264 k-points) on 16 vCPUs (AMD EPYC), summing to 82 s.", "BoltzTraP2, band interpolation and Boltzmann transport, 2 runs (4 atoms, 5 bands): 6 s (101 irreducible k-points) and 6 s (264 irreducible k-points) on 4 vCPUs (Intel Xeon).", "Together these used 23 vCPU-minutes."]}}